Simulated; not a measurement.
{"formula": "Sr2(O2)F2", "space_group": "C2/m", "property": "relaxed structure and formation energy", "method": {"name": "r²SCAN", "program": "dft", "known_error": "On oxides and halides in our tests, it missed measured formation enthalpies by 0.07 eV per atom and volumes by 1% on average. Its competing phases and elements may have used any of our builds. Put on one zero, their energies agreed within 0.13 meV per atom in nine of ten, but about one magnetic run in fifty ended in another state."}, "notes": ["A learned potential took the relaxation's first steps, and DFT finished it. No distortion of lower symmetry was looked for, except any that an order of spins or orbitals brings, so the crystal may be unstable against one.", "The hull is built from a list of measured and predicted phases of these elements, in the same method. Most of those were relaxed by a learned potential and then loosely by DFT, which in a few left the potential's cell as it was.", "The formation energy is relative to fcc Sr (ferromagnetic in r²SCAN, unlike the real metal; the moments lower that metal by about 8 meV per Sr atom), O₂ molecules and F₂ molecules.", "Our list of phases has no other structure of this formula, so none was compared.", "The gap in r²SCAN is typically 20 to 30% too narrow, by our tests."], "structure": {"cell": {"a": 6.43, "b": 4.43, "c": 6.546, "beta": 93.71}, "sites": [["Sr", "4i", 0.1983, 0, 0.7594], ["O", "4g", 0, 0.3318, 0], ["F", "4i", 0.1845, 0, 0.3753]], "relaxed_in": "r²SCAN", "before_relaxation": {"source": "a calculated one from the Open Quantum Materials Database", "space_group": "C2/m", "cell": {"a": 6.307, "b": 4.412, "c": 6.476, "beta": 93.42}, "sites": [["Sr", "4i", 0.1986, 0, 0.7581], ["O", "4g", 0, 0.3308, 0], ["F", "4i", 0.188, 0, 0.3752]]}}, "values": {"formation_energy_eV_per_atom": -3.146, "energy_above_hull_meV_per_atom": 22, "cohesive_energy_eV_per_atom": 4.98, "band_gap_eV": 3.5, "gap_is_direct": false, "least_direct_gap_eV": 3.76, "density_g_per_cm3": 4.38, "volume_Å3_per_atom": 15.51, "magnetic_order": "none", "dimensions_of_bonding": 3, "is_polar": false, "nearest_neighbours_Å": {"O–O": 1.49, "Sr–F": 2.51}, "neighbours": {"Sr": "4 F (1 at 2.51, 2 at 2.52 and 1 at 2.56 Å) and 4 O (2 at 2.53 and 2 at 2.55 Å)", "O": "1 O at 1.49 Å and 4 Sr (2 at 2.53 and 2 at 2.55 Å)", "F": "4 Sr (1 at 2.51, 2 at 2.52 and 1 at 2.56 Å)"}, "shortest_distances_of_other_pairs_Å": {"Sr–Sr": 3.87}, "lowest_mixture_of_other_formulas": [{"formula": "SrF2", "space_group": "Fm-3m", "share_of_atoms": 0.5, "formation_energy_eV_per_atom": -4.24, "structure_is_from": "the Materials Project"}, {"formula": "SrO2", "space_group": "C2/c", "share_of_atoms": 0.5, "formation_energy_eV_per_atom": -2.097, "structure_is_from": "OQMD"}], "energy_above_that_mixture_meV_per_atom": 22}, "notes_on_the_results": {"notes": ["Through its 4 O and 4 F, Sr shares edges with 11 Sr, and corners with 2 Sr.", "The SrO₂ in the mixture lies 9 meV per atom below a measured form, which is in space group I4/mmm (COD 1010114).", "The relaxed crystal is itself among the listed phases, one from OQMD.", "No moments survive from a start with parallel spins.", "The band gap is indirect, from the zone-boundary point k = (1, 0, 0) to a point near k = (0, 0.51, 0). The least direct gap lies at a point near k = (0, 0.53, 0). Here k is in the reciprocal axes of the conventional cell."]}, "run_times": {"relaxation_and_ground_state": ["The learned potential PET-MAD, first guess at the structure, which DFT may not use (6 atoms): 11 s on 4 vCPUs (Intel Xeon).", "r²SCAN single point, 2 runs (6 atoms): 7 s (100 k-points, spin-polarised) and 10 s (420 k-points) on 4 vCPUs (AMD EPYC).", "r²SCAN relaxation (6 atoms, 100 k-points, 5 steps): 7 s on 4 vCPUs (AMD EPYC).", "r²SCAN single point with band energies, 3 runs (6 atoms, 100 k-points): from 5 s (bands at 11 k-points) to 9 s (bands at 203 k-points) on 4 vCPUs (AMD EPYC), summing to 20 s.", "Together these used 3.7 vCPU-minutes."]}}